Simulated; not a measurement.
{"formula": "TlVHCl6", "space_group": "P1", "property": "magnetic ground state among collinear orders", "method": {"name": "r²SCAN+U+rVV10 (U = 1 eV on V)", "program": "dft", "known_error": "On oxides and halides with a U in our tests, it told rightly whether a magnet has a net moment or is an antiferromagnet in 158 of 184, missed measured ordered moments by 0.3 μB on average, and gave an order to 10 of 11 that really have none. Its competing phases and elements may have used any of our builds. Put on one zero, their energies agreed within 0.13 meV per atom in nine of ten, but about one magnetic run in fifty ended in another state."}, "notes": ["The moments are spins alone, and a site's is that within a sphere whose radius is about 0.4 of its atom's shortest bond.", "A label such as Cl5 counts that element's sites, in the structure's order.", "The values with spin–orbit coupling rest on a further run, with no atom moved and the spins started along c. All the others leave it out.", "In our tests on five chlorides and bromides, the gap in r²SCAN with a U was up to 1.5 eV too narrow.", "A U can give moments to a compound with one d electron that really has none, as it does the metal SrVO₃, and VO₂, whose ions really pair."], "caution": "Some of these results are doubtful; see the notes after them.", "values": {"magnetic_order": "ferromagnetic", "kind_of_order_is_decided_in_this_method": false, "net_moment_μB_per_formula_unit": 1.0, "magnetisation_T": 0.051, "site_moments_μB": {"V": 0.93, "Cl5": -0.05}, "with_spin_orbit": {"sizes_of_spin_moments_μB": {"V": 0.93}, "net_spin_moment_μB_per_formula_unit": 1.0}, "without_it_on_the_same_k_points": {"sizes_of_spin_moments_μB": {"V": 0.93}, "net_spin_moment_μB_per_formula_unit": 1.0}, "list_of_orders": [{"order": "parallel spins", "energy_meV_per_magnetic_atom": 0}, {"order": "spins opposed in all of the V–V pairs at 6.21 Å, none at 6.26 Å and none at 6.62 Å", "energy_meV_per_magnetic_atom": 0.5}, {"order": "spins opposed in none of the V–V pairs at 6.21 Å, none at 6.26 Å and all at 6.62 Å", "energy_meV_per_magnetic_atom": 0.6}, {"order": "spins opposed in all of the V–V pairs at 6.21 Å, none at 6.26 Å and all at 6.62 Å", "energy_meV_per_magnetic_atom": 0.7}]}, "structure": {"cell": {"a": 6.255, "b": 6.207, "c": 6.623, "alpha": 90.38, "beta": 77.26, "gamma": 66.63}, "sites": [["Tl", "1a", 0, 0, 0], ["V", "1a", 0.7654, 0.62, 0.6338], ["H", "1a", 0.2572, 0.3192, 0.2843], ["Cl", "1a", 0.0642, 0.46, 0.7872], ["Cl", "1a", 0.0442, 0.6789, 0.3581], ["Cl", "1a", 0.3619, 0.0865, 0.2509], ["Cl", "1a", 0.5156, 0.5583, 0.9131], ["Cl", "1a", 0.6707, 0.4348, 0.4137], ["Cl", "1a", 0.5884, 0.9996, 0.7139]], "relaxed_in": "r²SCAN+U+rVV10 (U = 1 eV on V)", "starting_structure": "a calculated one from the Alexandria database"}, "ground_state": {"method": "r²SCAN+U+rVV10", "program": "dft", "energy_above_hull_meV_per_atom": 66}, "notes_on_the_results": {"notes": ["By their coarse meshes of k-points, the list's energies can be several meV off.", "The lowest orders that were compared lie within 1 meV per magnetic atom of each other, so in this method the crystal would order only below about 10 K, if at all, unless other pairs of spins couple more strongly.", "The crystal's relaxation moved far from the starting structure.", "The crystal's strongest bonds, judged by their lengths, formed layers before its relaxation, and now form a three-dimensional network.", "The magnetic order is undecided, since the lowest states are too close to rank with confidence. One of them has opposed spins and no net moment, and the values are for another.", "This is the lowest state found from 14 collinear starts. The list's distances and energies, per V, are from rougher runs with fewer k-points, on the structure relaxed from parallel spins. With the full k-points, and relaxed only where that promised a gain, the best other state lies 0.5 meV per V higher. The gap depends on the order: in r²SCAN+U+rVV10 and on the same k-points, another state, with opposed spins and no net moment, has a gap that is 0.15 eV wider. The list leaves out further states, from +0.8 up.", "The electrons with a U may settle in several states, and this is the lowest that a search found in this cell."]}}